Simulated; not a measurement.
{"formula": "CrPd12Sn3", "space_group": "P4/mmm", "property": "Mössbauer parameters", "of": {"nucleus": "119Sn"}, "method": {"name": "r²SCAN", "program": "dft", "known_error": "In our tests its isomer shifts missed 27 measured ones by 0.12 mm/s on average, and its splittings were typically a quarter off, and too large for tin(II)."}, "notes": ["The parameters are for atoms at rest. Velocities are for the γ ray of 23.87 keV. The splitting has the sign of eQVzz, for the excited level's tabulated quadrupole moment Q of −132 mb (Stone, IAEA, INDC(NDS)-0833, 2021). A site's number counts its element's sites in the structure's order.", "The hyperfine field rests on the calculated magnetic order, leaves out its orbital and dipolar parts, and isn't given as a value. At Sb in Pd₂MnSb it was 15% too large (Phys. Rev. C 13, OSTI 7362589).", "The isomer shift is against CaSnO₃ or SnO₂, from the density at the nucleus by a straight line that is fitted to the measured shifts of 27 sites. How well it ranks similar crystals hasn't been tested.", "Spin–orbit coupling is left out, which can move the gradients at and beside Sn. In our tests it moved some heavy elements' by next to nothing, and Bi's in Bi₂Se₃ by over half.", "The gradients are those of the magnetic state, whose order, uneven filling of the orbitals or slight distortion can give a site a gradient or an asymmetry that the structure's symmetry forbids.", "The remaining notes are on the crystal's structure and ground state.", "r²SCAN puts the magnetic metals Cr, Fe and Co too low in energy beside many of their compounds, so one that has been made can seem unstable, most of all where that element is among its competing phases.", "r²SCAN can give a metal moments that are too large, or that the real one lacks, and can choose the wrong order."], "caution": "Some of these results are doubtful; see the notes after them.", "structure": {"cell": {"a": 3.989, "c": 15.805}, "sites": [["Cr", "1a", 0, 0, 0], ["Pd", "1c", 0.5, 0.5, 0], ["Pd", "1d", 0.5, 0.5, 0.5], ["Pd", "2h", 0.5, 0.5, 0.2464], ["Pd", "4i", 0, 0.5, 0.1202], ["Pd", "4i", 0, 0.5, 0.3729], ["Sn", "1b", 0, 0, 0.5], ["Sn", "2g", 0, 0, 0.2462]], "relaxed_in": "r²SCAN", "starting_structure": "a calculated one from the Alexandria database"}, "values": {"sites": {"Sn1": {"isomer_shift_mm_per_s": 1.69, "quadrupole_splitting_mm_per_s": null, "contact_hyperfine_field_T": null}, "Sn2": {"isomer_shift_mm_per_s": 1.68, "quadrupole_splitting_mm_per_s": 0.04, "Vzz_1e21_V_per_m2": -0.46, "asymmetry": 0, "Vzz_axis": "along c", "contact_hyperfine_field_T": null}}, "mean_isomer_shift_mm_per_s": 1.68}, "ground_state": {"method": "r²SCAN", "program": "dft", "energy_above_hull_meV_per_atom": 15, "magnetic_order": "antiferromagnetic"}, "notes_on_the_results": {"notes": ["At Sn1 the calculation gives a quadrupole splitting of 0.00 mm/s, from Vzz = −0.054 along c and η = 0 (a coarser mesh of k-points changes it by 0.01 mm/s), with Vzz in 10²¹ V/m². The mesh changes the quadrupole splitting by more than its size, so it isn't given as a value.", "At Sn1 the calculation gives a contact hyperfine field of zero.", "At Sn2, a coarser mesh of k-points changes the quadrupole splitting by 0.01 mm/s.", "At Sn2 the calculation gives a contact hyperfine field of size 30.8 T.", "By Löwdin's projections, Sn1's valence shell holds 1.42 s and 2.48 p electrons, of which the p orbital along the axis of Vzz holds 0.83 electrons, and the two across it 0.82 each on average; Sn2's valence shell holds 1.41 s and 2.49 p electrons, of which the p orbital along the axis of Vzz holds 0.84 electrons, and the two across it 0.82 each on average. These counts move charge from anions to cations, so they compare only between sites with like neighbours, and to about 0.03 electron. In our tests an imbalance of under 0.2 electron followed the gradient poorly. In a few test crystals an s electron was worth about +3.6 mm/s of shift, and a p electron −0.4."]}, "run_times": {"this_property": ["r²SCAN single point with electric field gradients, 2 runs (32 atoms, spin-polarised): 88 s (128 k-points) and 3.3 min (243 k-points) on 16 vCPUs.", "r²SCAN single point (32 atoms, 324 k-points, spin-polarised): 3.0 min on 16 vCPUs (AMD EPYC).", "Together these used 2.1 vCPU-hours."]}}